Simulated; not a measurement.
{"formula": "TeS2", "space_group": "C2", "property": "shifts of the vibrations at Γ with pressure", "method": {"name": "harmonic modes at Γ, from force constants by displacements in r²SCAN+rVV10, in cells with 2% less and more volume, with the shape and atoms relaxed", "program": "The DFT code, with our own scripts for the modes and their slopes", "known_error": "In our tests on 14 insulators without moments, half of 62 measured slopes, all under 10 cm⁻¹ per GPa, were met within 0.4, and nine in ten within 1.1."}, "notes": ["A Grüneisen parameter is −d ln ν/d ln V, and a slope is that times the frequency over the bulk modulus, both at zero pressure and 0 K.", "In our tests, two codes' Grüneisen parameters differed by up to 0.15 for lines above 170 cm⁻¹, and mostly by up to 0.4 for those from 90 to 150, and none under 90 was compared. For a line near 90 cm⁻¹ that pressure softens fast, they were −5.9 and −4.4.", "Polar modes are taken at their transverse frequencies.", "The cell's angles change too, so the axes' changes needn't add up to the volume's.", "The values leave out spin–orbit coupling.", "The remaining notes are on the crystal's structure and ground state.", "The gap in r²SCAN+rVV10 is typically 20 to 30% too narrow, by our tests."], "structure": {"cell": {"a": 7.885, "b": 4.171, "c": 4.919, "beta": 89.94}, "sites": [["Te", "2a", 0, 0, 0], ["S", "4c", 0.097, 0.6262, 0.6438]], "relaxed_in": "r²SCAN+rVV10", "starting_structure": "a guess, made by putting other elements into another crystal's structure, and relaxing or resizing it with learned potentials"}, "values": {"highest_mode_slope_cm-1_per_GPa": -7.6, "highest_mode_gruneisen_parameter": -0.26, "least_gruneisen_parameter_of_modes_from_50_cm-1": -0.3, "modes": [{"frequency_cm-1": 130, "symmetry": "B", "allowed_in": "Raman and infrared", "gruneisen_parameter": 1.6, "slope_cm-1_per_GPa": 14.7, "kinetic_energy_and_motion": "S 71%, Te 29%; shifts S₂ groups"}, {"frequency_cm-1": 164, "symmetry": "A", "allowed_in": "Raman and infrared", "gruneisen_parameter": -0.3, "slope_cm-1_per_GPa": -4.0, "kinetic_energy_and_motion": "S 71%, Te 29%; shifts S₂ groups"}, {"frequency_cm-1": 201, "symmetry": "B", "allowed_in": "Raman and infrared", "gruneisen_parameter": 0.73, "slope_cm-1_per_GPa": 10.6, "kinetic_energy_and_motion": "S 84%, Te 16%"}, {"frequency_cm-1": 264, "symmetry": "B", "allowed_in": "Raman and infrared", "gruneisen_parameter": -0.18, "slope_cm-1_per_GPa": -3.5, "kinetic_energy_and_motion": "S 78%, Te 22%; stretches Te–S"}, {"frequency_cm-1": 314, "symmetry": "A", "allowed_in": "Raman and infrared", "gruneisen_parameter": -0.17, "slope_cm-1_per_GPa": -3.9, "kinetic_energy_and_motion": "S 96%; turns S₂ groups"}, {"frequency_cm-1": 413, "symmetry": "A", "allowed_in": "Raman and infrared", "gruneisen_parameter": -0.26, "slope_cm-1_per_GPa": -7.6, "kinetic_energy_and_motion": "S 100%; stretches S–S"}], "bulk_modulus_GPa": 14, "percent_change_of_axes_for_1_percent_of_volume": {"a": 0.63, "b": 0.42, "c": -0.05}}, "ground_state": {"method": "r²SCAN+rVV10", "program": "dft", "energy_above_hull_meV_per_atom": 52, "magnetic_order": "none"}, "notes_on_the_results": {"notes": ["A separate calculation of its harmonic spectrum, by frozen waves, found no imaginary mode at its own wavevectors."]}, "run_times": {"this_property": ["r²SCAN+rVV10 relaxation in a fixed cell, 9 runs (3 atoms, 486 k-points): from 6 s (1 step) to 15 s (5 steps) on 16 vCPUs (AMD EPYC), summing to 95 s.", "r²SCAN+rVV10 finite-difference Γ-point phonons with their ground state, 3 runs (3 atoms, 200 k-points): 16 to 21 s each on 16 vCPUs, summing to 57 s.", "Together these used 41 vCPU-minutes."]}}